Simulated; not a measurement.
{"material": "amorphous W₇₃Al₂₀Ni₇", "family": "amorphous metals", "design": {"base": "W", "second": "Ni", "second_percent": 7, "third": "Al", "third_percent": 20, "fourth": null, "fourth_percent": 0}, "nominal_atomic_percent": {"Al": 20.0, "Ni": 7.0, "W": 73.0}, "method": "One cell of this glass, which learned potentials quenched from the melt and DFT then relaxed. One cell's values scatter about the glass's. So fast a quench leaves more disorder than a real glass has, and the composition may really crystallise or unmix. VASP then calculated the cells in r²SCAN at one k-point, without spin. A cell counts as relaxed if no force is over 0.15 eV/Å. For the moduli, our DFT code relaxed the atoms of this cell further, to a tolerance of 0.01 eV/Å, in r²SCAN at one k-point, at VASP's volume and with spin treated as in VASP. No atom moved by more than 0.06 Å. Our DFT code then relaxed the atoms again under each of six strains, at ±1%. A cell gives no moduli if an atom then moves by over 0.15 Å. One k-point is coarse for a metal, so a finer mesh could move the moduli either way. The moduli are Voigt's averages, an upper bound. Neighbours are counted within the mean of their solid-angle shells, and their means are over the atoms. The mean bond length averages each kind of bond's median. The formation energy is from the elements' crystals and molecules, whose runs had their own cutoff and k-meshes, with no correction.", "check_against_measurements": {"summary": "Against measurements on amorphous metals, this method's mean error, and its root-mean-square error in a change, were: density 3% high and 9% (31 cases); Young's modulus 9% low and 17% (58 cases, and 2 with no value). Over amorphous materials of all sorts, they were 1% high and 2% for 50 bond lengths, and 1% high and 13% for 53 coordination numbers. No formation energy or thermal conductivity was compared. Magnetisations were compared almost only for alloys rich in Fe, Co and Ni. The spins start parallel, so a dilute alloy can keep a moment here and really be no ferromagnet, as Co₄₅Y₅₅ did, with 0.12 T. Moduli for which DFT relaxed the atoms under strain, as here, weren't compared with measurements. In those that were, a learned potential proposed how the atoms shift, which relaxes them less fully, and so gives stiffer values. So this record's method is probably further below measured moduli, on average, than that comparison shows.", "properties": {"density": {"bar": "missed, with an error in a change of 9%, against a bar of 5.5% and 80% for predicting no change", "least_change_taken_as_resolved": "10%"}, "Young's modulus": {"bar": "unchecked", "least_change_taken_as_resolved": "22%"}}}, "atoms_in_the_cell": {"Al": 20, "Ni": 7, "W": 73}, "density_g_per_cm3": 15.186, "youngs_modulus_gpa": 152.813, "mean_coordination": 12.5, "mean_bond_length_angstrom": 2.82, "formation_energy_ev_per_atom": 0.246, "bulk_modulus_gpa": 234.957, "shear_modulus_gpa": 54.905, "failures": [], "structure_from_the_learned_potential": {"cubic_cell_side_angstrom": 11.639, "positions_angstrom": {"Al": [[3.618, 0.578, 2.133], [9.881, 3.005, 4.726], [0.545, 2.616, 6.37], [8.373, 6.957, 7.806], [1.769, 7.009, 11.562], [3.229, 10.266, 3.842], [7.967, 8.737, 5.683], [2.54, 10.98, 8.859], [11.237, 7.906, 10.258], [8.841, 8.195, 1.009], [5.718, 3.744, 4.638], [6.315, 6.492, 0.183], [4.97, 0.505, 8.481], [7.27, 0.032, 2.366], [11.081, 8.69, 3.024], [10.324, 4.824, 3.112], [3.188, 4.426, 8.428], [0.851, 10.067, 5.033], [3.456, 2.981, 3.288], [3.374, 2.934, 0.727]], "Ni": [[5.671, 1.726, 3.124], [2.224, 8.948, 10.125], [2.833, 10.049, 1.368], [9.44, 10.494, 1.47], [6.842, 11.383, 9.945], [2.448, 4.756, 10.726], [8.077, 4.476, 4.058]], "W": [[0.552, 1.395, 9.089], [3.075, 3.621, 5.79], [5.725, 4.154, 1.788], [4.812, 9.599, 9.326], [0.415, 6.432, 4.015], [2.007, 7.883, 2.372], [4.676, 5.748, 6.402], [10.285, 5.236, 5.944], [10.903, 0.493, 0.026], [9.305, 0.233, 8.981], [6.052, 6.247, 3.352], [1.346, 4.865, 1.688], [5.067, 4.096, 10.65], [10.001, 2.604, 10.123], [4.329, 8.509, 0.076], [6.427, 10.831, 4.851], [7.019, 8.397, 9.989], [3.831, 5.818, 1.13], [4.673, 1.2, 5.476], [11.187, 5.196, 10.766], [2.502, 7.918, 5.031], [9.775, 9.127, 8.21], [4.289, 6.674, 9.882], [3.773, 10.504, 6.489], [9.142, 4.547, 8.65], [7.292, 2.442, 9.347], [7.883, 2.764, 2.23], [9.051, 7.081, 3.777], [0.341, 4.023, 8.539], [5.17, 8.441, 5.162], [9.884, 1.149, 2.482], [9.141, 11.053, 6.409], [7.217, 6.197, 5.649], [6.507, 5.392, 8.917], [4.276, 11.456, 11.147], [11.065, 0.748, 4.794], [6.813, 10.256, 7.577], [5.921, 7.786, 7.532], [3.338, 2.057, 9.899], [0.936, 3.787, 4.099], [2.721, 1.534, 7.397], [0.203, 11.47, 7.135], [10.335, 3.322, 0.979], [3.409, 5.673, 3.871], [2.068, 0.989, 4.749], [9.783, 2.151, 7.264], [10.884, 6.515, 8.116], [7.21, 8.997, 2.96], [9.187, 9.921, 10.659], [0.854, 8.847, 7.621], [6.581, 9.924, 0.45], [7.842, 4.018, 11.298], [7.629, 3.763, 6.587], [1.109, 1.952, 2.134], [9.32, 10.421, 3.956], [11.032, 6.657, 1.306], [1.688, 6.518, 8.984], [4.666, 8.353, 2.621], [0.274, 9.367, 0.601], [0.506, 11.078, 2.518], [5.244, 3.102, 7.574], [1.533, 5.812, 6.425], [7.111, 1.177, 7.067], [1.777, 0.205, 11.585], [0.086, 10.46, 9.734], [8.38, 5.595, 1.602], [7.972, 1.364, 4.645], [10.717, 8.064, 5.751], [0.962, 2.842, 11.236], [5.903, 1.665, 0.339], [3.324, 8.123, 7.587], [8.857, 6.608, 10.445], [8.374, 0.994, 0.066]]}}, "structure_relaxed_by_dft": {"cubic_cell_side_angstrom": 11.626, "positions_angstrom": {"Al": [[3.645, 0.627, 2.174], [9.889, 3.054, 4.719], [0.612, 2.642, 6.388], [8.347, 7.119, 7.887], [1.739, 6.948, 11.544], [3.122, 10.245, 3.843], [7.99, 8.743, 5.715], [2.595, 10.974, 8.875], [11.203, 7.924, 10.306], [8.606, 8.171, 1.04], [5.664, 3.848, 4.64], [6.258, 6.398, 0.114], [5.043, 0.464, 8.536], [7.242, 0.017, 2.392], [11.022, 8.711, 2.982], [10.285, 4.83, 3.063], [3.029, 4.305, 8.404], [0.701, 10.074, 5.051], [3.467, 3.016, 3.261], [3.372, 2.952, 0.72]], "Ni": [[5.687, 1.757, 3.141], [2.208, 8.879, 10.037], [2.933, 10.087, 1.43], [9.489, 10.396, 1.475], [6.851, 11.39, 10.077], [2.482, 4.754, 10.704], [8.057, 4.442, 4.037]], "W": [[0.616, 1.467, 9.083], [3.089, 3.644, 5.769], [5.766, 4.181, 1.801], [4.825, 9.564, 9.302], [0.38, 6.44, 3.991], [1.975, 7.795, 2.337], [4.616, 5.821, 6.437], [10.277, 5.333, 5.871], [10.931, 0.486, 0.031], [9.373, 0.26, 8.99], [6.021, 6.271, 3.42], [1.31, 4.879, 1.692], [5.056, 4.053, 10.56], [9.956, 2.626, 10.11], [4.181, 8.383, 0.066], [6.516, 10.841, 5.031], [6.973, 8.351, 10.068], [3.829, 5.777, 1.105], [4.73, 1.288, 5.406], [11.164, 5.238, 10.734], [2.35, 7.961, 5.043], [9.872, 9.169, 8.23], [4.331, 6.645, 9.719], [3.881, 10.497, 6.449], [9.074, 4.593, 8.562], [7.287, 2.413, 9.276], [7.875, 2.73, 2.206], [8.948, 7.053, 3.735], [0.164, 4.052, 8.498], [5.057, 8.402, 5.054], [9.883, 1.112, 2.476], [9.269, 11.061, 6.398], [7.26, 6.178, 5.691], [6.543, 5.44, 8.852], [4.325, 11.381, 11.163], [11.08, 0.819, 4.802], [7.161, 10.171, 7.923], [5.927, 7.938, 7.424], [3.388, 2.0, 9.907], [0.946, 3.801, 4.11], [2.794, 1.486, 7.357], [0.342, 11.544, 7.141], [10.306, 3.305, 0.964], [3.371, 5.743, 3.881], [2.102, 1.014, 4.75], [9.823, 2.123, 7.228], [10.859, 6.549, 8.119], [7.07, 9.032, 3.072], [9.174, 9.882, 10.653], [0.821, 8.828, 7.635], [6.406, 9.864, 0.549], [7.755, 3.964, 11.218], [7.584, 3.611, 6.531], [1.073, 1.964, 2.11], [9.338, 10.436, 3.968], [11.01, 6.7, 1.297], [1.711, 6.518, 8.994], [4.594, 8.332, 2.556], [0.476, 9.399, 0.616], [0.54, 11.081, 2.559], [5.172, 3.055, 7.559], [1.484, 5.827, 6.433], [7.111, 1.048, 7.068], [1.845, 0.242, 11.575], [0.139, 10.464, 9.739], [8.377, 5.552, 1.515], [8.058, 1.338, 4.647], [10.665, 8.049, 5.731], [0.969, 2.886, 11.199], [5.928, 1.702, 0.297], [3.289, 8.145, 7.559], [8.831, 6.573, 10.508], [8.404, 0.964, 0.093]]}}, "run_times": ["tight r²SCAN relaxation in our DFT code, 6 runs (100 atoms): 33 to 52 s each on 16 vCPUs (AMD EPYC).", "r²SCAN relaxations in our DFT code at a strain of each sign, 20 runs (100 atoms): 66 to 133 s each on 16 vCPUs (AMD EPYC, Intel Xeon)."]}